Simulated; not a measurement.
{"formula": "Zr6ON", "space_group": "R32", "property": "electron–phonon coupling and superconductivity", "method": {"name": "Harmonic phonons and their coupling to the electrons by linear response in r²SCAN, without spin–orbit coupling, and then the isotropic Eliashberg equations, with an assumed μ* of 0.13, the conventional value (arXiv:cond-mat/9604124), which we take at the phonons' root mean square energy", "program": "dft", "known_error": "In our tests on 39 superconductors it gave 0.3 to 5.5 times the measured transition temperature, and typically 1.3 times, on 20 its λ was typically 1.5 times the value inferred from experiment, and a few metals that hardly superconduct, or don't, got transitions of up to 12 K."}, "notes": ["The mesh of phonons stands for a supercell 11 Å wide. The electrons' smearing of 0.4 eV, with which the phonons were calculated, can hide a weak charge-density wave. For the sums over the Fermi surface, the phonons and their coupling were interpolated onto a much denser mesh.", "Our own script gets the gap at 0 K, which is Δ and not 2Δ, from the isotropic transition by Mitrović's fit, the coherence length from that gap, and the penetration depth from λ and the plasma energy, as means over directions for a crystal without defects."], "caution": "Some of these results are doubtful; see the notes after them.", "structure": {"cell": {"a": 5.656, "c": 31.4}, "sites": [["Zr", "9d", 0.3411, 0, 0], ["Zr", "9e", 0.3487, 0, 0.5], ["Zr", "18f", 0.0031, 0.6561, 0.9164], ["O", "6c", 0, 0, 0.3746], ["N", "6c", 0, 0, 0.2087]], "relaxed_in": "r²SCAN", "starting_structure": "a calculated one, made by putting other elements into a structure from the Materials Project or the Crystallography Open Database and relaxing it with the learned potential PET-OMat"}, "values": {"electron_phonon_coupling_lambda": 0.54, "lambda_by_the_element_that_moves": {"Zr": 0.49, "O": 0.02, "N": 0.03}, "three_lowest_branches_share_of_lambda_percent": 9, "most_strongly_coupled_share_of_the_zone_that_gives_half_of_lambda_percent": 48, "superconducting_temperature_K": 2.2, "superconducting_temperature_at_other_mu_star_K": {"0.10": 3.5, "0.16": 1.2}, "superconducting_temperature_anisotropic_K": 2.5, "superconducting_temperature_by_mcmillans_formula_K": 2.4, "superconducting_temperature_by_allen_and_dynes_formula_K": 2.5, "superconducting_gap_meV": 0.33, "gap_spread_percent": 48, "london_penetration_depth_nm": 120, "coherence_length_nm": 77, "sommerfeld_coefficient_with_phonon_enhancement_mJ_per_K2_per_mol_of_formula_units": 22, "states_of_both_spins_at_fermi_level_per_eV_per_atom": 0.76, "plasma_energy_eV": 2.0, "root_mean_square_fermi_speed_1e6_m_per_s": 0.19, "coupling_weighted_logarithmic_mean_phonon_energy_meV": 20, "coupling_weighted_root_mean_square_phonon_energy_meV": 25, "lambda_times_mean_square_phonon_energy_meV2": 330, "phonon_energy_below_which_half_of_lambda_lies_meV": 20, "highest_phonon_energy_meV": 62}, "ground_state": {"method": "r²SCAN", "program": "dft", "energy_above_hull_meV_per_atom": 6, "magnetic_order": "none"}, "notes_on_the_results": {"notes": ["The anisotropic transition temperature is from equations that let the gap vary over the Fermi surface, and follow the density of states away from the Fermi level. At a quarter of that temperature, the middle 90% of the states at the Fermi level have gaps of 0.25 to 0.42 meV, a spread of 48% of their mean.", "With an eighth of the points on the mesh for the Fermi surface, λ comes out within 1%, and the transition within 0.1 K. The full mesh's density of states is within 3% of the converged one. The phonons' own mesh wasn't refined. At q = (0, 0, 1.5) and q = (0.5, 0, 0.5) in the reciprocal axes of the cell that is given, where a distortion would double the primitive cell, the phonons are merely interpolated, so an instability there could be missed.", "The remaining notes are on the crystal's structure and ground state.", "The crystal lies 6 meV per atom above another structure of this formula, one from Alexandria in space group P-31c."]}, "run_times": {"this_property": ["r²SCAN single point (16 atoms, 32 k-points): 7 s on 4 vCPUs (AMD EPYC).", "r²SCAN single point (16 atoms, 392 k-points): 14 s on 16 vCPUs (AMD EPYC).", "r²SCAN relaxation (16 atoms, 196 k-points, 3 steps): 15 s on 16 vCPUs (AMD EPYC).", "r²SCAN DFPT electron–phonon coupling with its ground state, Boltzmann resistivity and Eliashberg equations (16 atoms, 108 k-points, 4-point q-mesh, 2,048-point fine k- and q-mesh): 36 min on 60 vCPUs (Intel Xeon).", "Together these used 36 vCPU-hours."]}}